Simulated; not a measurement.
{"formula": "Sc4InBiO", "space_group": "Cmcm", "property": "orbital make-up of the electronic states", "method": {"name": "r²SCAN, with Löwdin's projections of the states", "program": "our DFT code", "known_error": "In our tests on 61 crystals, our DFT code and VASP agreed within 0.05 eV on a centre and 1 point on a share nine times in ten, but another choice of orbitals often changes a share by 10 to 60% of itself, and typically moves a centre by 0.1 eV, or by 0.3 for an early metal's d and 0.7 for a metal's p."}, "notes": ["Our DFT code projects the states on free atoms' orbitals, made orthogonal by Löwdin's method, and our own script averages over energy, so counts and shares are approximate.", "A shell's centre is the mean energy of the middle 80% of its filled states, over all its element's atoms, and its marks are the means around their 10% and 90% points. Its count includes its share of the bonds, so a formally empty shell has one too.", "What a shell has below the lowest energy that is counted, as in the 2s bands of N, O and F, is left out, so its count can be short.", "Energies are from the Fermi level, and states are counted down to −12 eV, or −17 for In 5s and Bi 6s. A shell may have gaps between its marks, so its centre is a mean and needn't be a level. Weight in a distant band can pull a mark far out, and the centre too.", "Densities of states are of both spins, and are converged to about 5%, except beside narrow peaks and in dips. Those at the Fermi level are averaged over about 0.1 eV, so beside a steep edge they take in its tail.", "The rest of the states lies in shells that aren't named, such as most elements' outer s, or in no orbital, as between the atoms. Most metals' empty p shells aren't projected on, so their neighbours' counts and shares take in part of that weight.", "The d shell of Sc is wide enough to take in part of the neighbours' states, so its weight in the filled states and at the Fermi level can be too high.", "These states are calculated without spin–orbit coupling, which would split Bi 6p and In 5p."], "caution": "The crystal's structure or ground state is in some doubt; see the notes after the results.", "structure": {"cell": {"a": 6.124, "b": 15.417, "c": 6.125}, "sites": [["Sc", "4c", 0, 0.0857, 0.25], ["Sc", "4c", 0, 0.4085, 0.25], ["Sc", "8d", 0.25, 0.25, 0], ["In", "4c", 0, 0.8918, 0.25], ["Bi", "4c", 0, 0.6046, 0.25], ["O", "4c", 0, 0.2511, 0.25]], "relaxed_in": "r²SCAN", "starting_structure": "a calculated one from the Alexandria database"}, "values": {"filled_shells": {"Sc 3d": {"electrons_per_atom": 1.8, "centre_eV": -2.1, "lower_mark_eV": -6.4, "upper_mark_eV": -0.3}, "In 5s": {"electrons_per_atom": 1.3, "centre_eV": -6.02, "lower_mark_eV": -7.1, "upper_mark_eV": -3.7}, "In 5p": {"electrons_per_atom": 2.9, "centre_eV": -1.83, "lower_mark_eV": -4.0, "upper_mark_eV": -0.9}, "Bi 6s": {"electrons_per_atom": 1.6, "centre_eV": -11.95, "lower_mark_eV": -12.1, "upper_mark_eV": -10.4}, "Bi 6p": {"electrons_per_atom": 3.9, "centre_eV": -3.5, "lower_mark_eV": -4.7, "upper_mark_eV": -2.2}, "O 2p": {"electrons_per_atom": 4.9, "centre_eV": -6.82, "lower_mark_eV": -7.5, "upper_mark_eV": -5.9}}, "states_at_the_fermi_level_per_eV_per_atom": 0.48, "mean_states_per_eV_per_atom_in_ranges_from_the_fermi_level": {"−1.5 to 0 eV": 0.45, "−0.3 to 0 eV": 0.4, "0 to 0.3 eV": 0.74, "0 to 1.5 eV": 1.01}, "shares_at_the_fermi_level_percent": {"Sc 3d": 83, "In 5p": 7, "Bi 6p": 3, "O 2p": 1, "the rest": 5}, "states_at_the_fermi_level_per_eV_per_atom_of_its_element": {"Sc 3d": 0.7, "In 5s": 0.011, "In 5p": 0.25, "Bi 6s": 0.008, "Bi 6p": 0.096, "O 2p": 0.039}}, "ground_state": {"method": "r²SCAN", "program": "our DFT code", "energy_above_hull_meV_per_atom": 81, "magnetic_order": "ferromagnetic"}, "notes_on_the_results": {"notes": ["Within 1.5 eV of the Fermi level the density of states, per eV and atom and averaged over about 0.1 eV, is highest (1.22) at +1.20 eV. Within 1.5 eV of the Fermi level it is lowest (0.19) at −0.75 eV.", "The remaining notes are on the crystal's structure and ground state.", "DFT often gives a metal weak moments that the real one lacks, so this one's may not be real."]}, "run_times": {"this_property": ["Our DFT code, r²SCAN single point with density of states (14 atoms, 6×6×6 k-mesh, 1,584-point k-mesh for the density of states, spin-polarised): 2.5 min on 16 vCPUs (Intel Xeon)."]}}